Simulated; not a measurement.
{"formula": "TlCr5Se8", "space_group": "C2/m", "property": "relaxed structure and ground state", "method": {"name": "PBE", "program": "VASP 6.6.1", "in_general": "The crystal is relaxed with density functional theory in VASP, a plane-wave PAW code, using PBE, a GGA functional, with spin. DFT starts from a learned potential's guess (PET-MAD or PET-OMat) where that lies near the starting structure, and from the starting structure too where the guess goes far. A few collinear magnetic orders are tried wherever a moment survives, and the relaxation keeps the starting symmetry unless such an order lowers it. All this is at 0 K, for perfectly ordered crystals, without zero-point energy, spin–orbit coupling, a Hubbard U or long-range dispersion forces. VASP gives the energies, forces and stresses, and our own optimiser moves the atoms and the cell, with the stress corrected for the finite cutoff.", "caveats": ["Spin–orbit coupling, which is left out, may narrow or close this gap. In our tests on 202 insulators with thallium, pooled over methods from PBE and r²SCAN to hybrids and G₀W₀, it took 0.15 eV off the gap in the median, and up to 1.0."]}, "structure": {"cell": {"a": 18.676, "b": 3.667, "c": 8.995, "beta": 104.58}, "sites": [["Tl", "2a", 0, 0, 0], ["Cr", "2d", 0, 0.5, 0.5], ["Cr", "4i", 0.1558, 0, 0.4881], ["Cr", "4i", 0.2053, 0, 0.8277], ["Se", "4i", 0.0711, 0, 0.6653], ["Se", "4i", 0.2601, 0, 0.3462], ["Se", "4i", 0.3293, 0, 0.0129], ["Se", "4i", 0.4135, 0, 0.6749]], "relaxed_in": "PBE", "starting_structure": "a measured one from the Crystallography Open Database", "before_relaxation": {"space_group": "C2/m", "cell": {"a": 18.699, "b": 3.594, "c": 8.942, "beta": 104.7}, "sites": [["Tl", "2a", 0, 0, 0], ["Cr", "2d", 0, 0.5, 0.5], ["Cr", "4i", 0.1571, 0, 0.4819], ["Cr", "4i", 0.2046, 0, 0.8336], ["Se", "4i", 0.0738, 0, 0.6613], ["Se", "4i", 0.2604, 0, 0.3425], ["Se", "4i", 0.3319, 0, 0.007], ["Se", "4i", 0.415, 0, 0.6789]]}}, "values": {"volume_Å3_per_atom": 21.29, "density_g_per_cm3": 6.11, "formation_energy_eV_per_atom": -0.537, "band_gap_eV": 0.22, "least_direct_gap_eV": 0.55, "magnetic_order": "antiferromagnetic", "net_spin_moment_μB_per_formula_unit": 0.0, "largest_atomic_spin_moment_μB": 2.71}, "measured": ["Measured at an unlisted temperature: a = 18.699 Å, b = 3.594 Å, c = 8.942 Å and β = 104.70° (Klepp and Boller, Journal of Solid State Chemistry 48, 388, 1983; COD 1536714). The relaxed volume is 2.6% larger. In the measured cell, the relaxed fractional coordinates put every atom within 0.08 Å of its measured place."], "notes_on_the_results": {"notes": ["Relaxed TlCr₅Se₈: space group C2/m, 14 atoms in the primitive cell, 21.29 Å³ per atom, 6.11 g/cm³", "Neighbours: Tl has 10 Se (4 at 3.48, 2 at 3.58 and 4 at 3.70 Å) and 2 Tl at 3.67 Å. Cr1 has 6 Se at 2.52 Å [CrSe₆ octahedron, angles 87 to 93°]. Cr2 and Cr3 have 6 Se at 2.49 to 2.62 Å and 1 Cr at 2.96 Å [CrSe₆ octahedron, angles 82 to 95°]. Se1 has 4 Cr (1 at 2.51, 2 at 2.52 and 1 at 2.56 Å) and 1 Tl at 3.58 Å. Se2 has 5 Cr (1 at 2.58, 2 at 2.60 and 2 at 2.62 Å). Se3 and Se4 have 3 Cr at 2.49 to 2.52 Å and 2 Tl at 3.48 to 3.70 Å.", "Formation energy: −0.537 eV per atom, from hcp Tl (space group P6_3/mmc), antiferromagnetic bcc Cr (space group Im-3m) and trigonal Se (space group P3_121).", "Magnetism: antiferromagnetic, with no net moment. Spins are opposed in all of the Cr2–Cr3 pairs at 2.96 Å and in all of the Cr1–Cr2 pairs at 3.46 Å. The moments within atomic spheres, whose radii are about 0.4 of each atom's shortest bond and so grow with it, are Cr1 ±2.61, Cr2 ±2.62, Cr3 ±2.71, Se3 ±0.11 μB.", "This is the lowest state found from 41 collinear starts. On one structure close to the final one, rougher runs with fewer k-points give the states these energies in meV per Cr, by the share of pairs that are opposed: this order (all of Cr2–Cr3 at 2.96 Å, all of Cr1–Cr2 at 3.46 Å, none of Cr3–Cr3 at 3.63 Å and all of Cr2–Cr2 at 3.93 Å), −55; all of Cr2–Cr3 at 2.96 Å, all of Cr1–Cr2 at 3.46 Å, none of Cr3–Cr3 at 3.63 Å and none of Cr2–Cr2 at 3.93 Å, −52; all of Cr2–Cr3 at 2.96 Å, all of Cr1–Cr2 at 3.46 Å, all of Cr3–Cr3 at 3.63 Å and all of Cr2–Cr2 at 3.93 Å, −40; parallel, 0. With each relaxed and with the full k-points, this state lies 19.6 meV per Cr below parallel spins. The list leaves out further states, from −26 up.", "Band gap (PBE): 0.22 eV, indirect. The least direct gap is 0.55 eV. That is in the zone of the magnetic cell, which is twice as large as the crystal's primitive cell and folds its bands. Spin–orbit coupling, which is left out, may narrow or close this gap. In our tests on 202 insulators with thallium, pooled over methods from PBE and r²SCAN to hybrids and G₀W₀, it took 0.15 eV off the gap in the median, and up to 1.0."]}, "run_times": {"this_calculation": ["VASP, PBE single point, 22 runs (14 atoms): from 55 s (25 k-points, spin-polarised, light settings) to 4.5 min (96 k-points, spin-polarised, light settings) on 16 vCPUs, summing to 60 min.", "VASP, PBE single point, 25 runs (spin-polarised, light settings): from 3.1 min (28 atoms, 54 k-points) to 31 min (56 atoms, 24 k-points) on 32 vCPUs, summing to 3.2 h.", "The learned potential PET-OMat, finite-difference Hessian to precondition DFT's relaxation, 12 runs: from 7 s (14 atoms) to 15 s (28 atoms) on 4 vCPUs (AMD EPYC), summing to 2.3 min.", "VASP, PBE relaxation, 6 runs (14 atoms, spin-polarised): from 3.8 min (40 k-points, 3 steps) to 13 min (192 k-points, 2 steps) on 16 vCPUs, summing to 45 min.", "VASP, PBE relaxation, 6 runs (28 atoms, spin-polarised): from 17 min (20 k-points, 4 steps) to 30 min (96 k-points, 2 steps) on 32 vCPUs, summing to 2.3 h.", "VASP, PBE single point with band energies (28 atoms, 96 k-points, bands at 133 k-points, spin-polarised): 82 min on 32 vCPUs (Intel Xeon).", "Together these used 248 vCPU-hours."]}}